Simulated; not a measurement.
{"step": "HCl* + O* → OH* + Cl*", "face": "tetragonal MoSi₂(110)", "about": "Part of a network of reactions for the thermal atomic layer deposition of MoSi2 on itself. The slab was cut from the crystal at rev-vdW-DF2's lattice (a = 3.215, c = 7.867 Å), and is 6.8 Å thick, with its lowest 50% of atoms held and Mo and Si outermost. In rev-vdW-DF2 its surface energy is 8% above that of the lowest face that was tried, (112), at chemical potentials midway between those of the film's equilibria with its two neighbouring solids. In rev-vdW-DF2's tests of this slab with Cl, CO and an adatom, a finer k-mesh than the energies' moved an energy of adsorption by up to 0.005 eV (0.2%), a wider cell (where the site was the same) by 0.007 eV (0.3%), and more held layers by 0.04 eV (2.1%), where the percentages are of those energies' mean size. The film is taken to be this form of the crystal, though it may grow in another, or be amorphous.", "method": "Plane-wave PAW DFT in our DFT code. rev-vdW-DF2 made the structures and vibrations, from starts that learned potentials proposed, and r²SCAN+rVV10, optB88-vdW and RPBE are single points on those structures. optB88-vdW is close kin to rev-vdW-DF2, so their agreement shows little, and RPBE has no dispersion, so it binds large fragments too weakly. A star marks what is adsorbed. Each fragment is alone in its cell on a clean face, where a film that grows is crowded and rough. Energies are electronic, with no zero-point energy unless they say so. The slab is Mo28Si56, with its lowest 42 atoms held, in a cell of 1.25 nm² by 22.5 Å, with a dipole correction. Its k-mesh is 2×2 shifted for structures and 3×3 for energies, which are extrapolated from a Gaussian smearing of 0.2 eV. Each energy had a search for lower electronic states. rev-vdW-DF2's also tested for a magnet, and the other methods have spin only where it found one. Wavenumbers are with the slab held still, so by the reduced mass the stretch of a bond to one of its atoms is too low, by up to about half where that atom is much the lighter. Reactants and products are each at their lowest found, and apart, from runs that aren't among those timed here. Atoms count as bonded within 1.22 times the sum of their covalent radii plus 0.1 Å, and hollows of different stacking aren't told apart.", "search": "The learned potential PET-MAD began 18 scans and 40 guesses with the bonds half made, and refined the lowest, which it also tried at 24 other places. Another learned potential climbed from 32 copies of the lowest tops. DFT tried 3 of the lowest paths, and a lower one may exist. Moves between sites and conformers are taken to be faster than the step. One calculator jumped between all these structures, which is the likely cause of any warning on its trajectory's energy.", "known_errors": ["Against 15 barriers of small molecules on Ru, Rh, Ir and NiAl, derived from measurements (three are those of functionals that match molecular beams, one of them RPBE), the mean absolute error was 0.41 eV (46% of the mean size) in rev-vdW-DF2, 0.50 (55%) in r²SCAN+rVV10, 0.35 (39%) in optB88-vdW and 0.16 (18%) in RPBE. On average rev-vdW-DF2 put the 7 from the gas 0.56 eV (77%) too low, the 5 splittings on the surface 0.29 eV (31%) too low and the 3 recombinations 0.28 eV (22%) too high. In rev-vdW-DF2, 29 differences between them of over 0.2 eV (0.87 on average) were 58% off, and 86% had the right sign. So rev-vdW-DF2 missed our pass mark (0.2 eV and 25%, with differences under 50% off and 85% right in sign). RPBE met it. Trends between faces are barely tested. No measured case had a halogen, a precursor or a large ligand, or was on Mo or a silicide.", "A random 162 steps were searched again on PET-MAD alone, about three times as hard and from another seed. In rev-vdW-DF2 its top was over 0.1 eV lower (about 14% of a typical barrier) in 24, and that much higher in 11. Only 10 of the lower ones were converged saddles that lead to the products, and those were at most 0.5 eV lower.", "As a test of the program alone, VASP made r²SCAN+rVV10 single points on the same structures for 1099 steps of smaller fragments without spin. Its barriers differed from our DFT code's by a mean 0.004 eV (0.6% of their mean size), and by at most 0.03."], "outcome": "The top is a saddle that was converged on DFT's forces, with a negative curvature along its mode. DFT relaxations from its two sides gave the structures before and after it. Those could stop at 0.05 eV/Å, so either may be a shelf and no true minimum.", "top_above_the_reactants_eV": {"rev-vdW-DF2": 0.18, "r²SCAN+rVV10": 0.23, "optB88-vdW": 0.18, "RPBE": 0.26, "range": "0.08 eV, 38% of their mean size (0.05 eV without RPBE)"}, "reaction_energy_eV": {"rev-vdW-DF2": -0.79, "r²SCAN+rVV10": -0.81, "optB88-vdW": -0.82, "RPBE": -0.82, "range": "0.03 eV, 4% of their mean size (0.03 eV without RPBE)", "signs": "agree"}, "rates": {"about": "By transition-state theory, at kT/h over the highest in free energy of the top and the two sides, with no tunnelling, diffusion or count of equivalent paths. Where two fragments meet, a constant is per site, and is to be multiplied by both coverages. The adsorbate's atoms vibrate harmonically on a rigid slab, with imaginary modes and those under 50 cm⁻¹ raised to that, which understates the entropy of what is loosely bound.", "°C": [200, 300, 400], "forward": {"rev-vdW-DF2_zero_point_change_to_the_top_eV": 0.0, "rev-vdW-DF2_prefactor_over_the_top_at_300_°C_per_s": "1.1e+12", "log10_rate_constant_per_s": {"rev-vdW-DF2": [10.1, 10.4, 10.6], "r²SCAN+rVV10": [9.6, 10.0, 10.3], "optB88-vdW": [10.1, 10.4, 10.6], "RPBE": [9.3, 9.7, 10.1], "range": [0.8, 0.7, 0.5], "range_without_RPBE": [0.5, 0.4, 0.3]}}, "backward": {"rev-vdW-DF2_zero_point_change_to_the_top_eV": -0.11, "rev-vdW-DF2_prefactor_over_the_top_at_300_°C_per_s": "4.7e+12", "log10_rate_constant_per_s": {"rev-vdW-DF2": [3.5, 5.1, 6.3], "r²SCAN+rVV10": [2.8, 4.5, 5.8], "optB88-vdW": [3.2, 4.9, 6.1], "RPBE": [2.3, 4.1, 5.4], "range": [1.2, 1.0, 0.9], "range_without_RPBE": [0.7, 0.6, 0.5]}}}, "in_rev-vdW-DF2": {"apart": {"HCl*": "Cl to 1 Mo", "O*": "O to 1 Mo and 2 Si", "Cl*": "Cl to 1 Mo", "OH*": "O to 1 Mo and 1 Si"}, "along_the_path": {"before": {"eV_against_the_top_on_the_structures_mesh": -0.01, "parting_Cl1–H2_Å": 1.33, "forming_H2–O3_Å": 1.87, "bonded": "Cl to 1 Mo; O to 1 Mo and 2 Si"}, "top": {"eV_against_the_top_on_the_structures_mesh": 0.0, "parting_Cl1–H2_Å": 1.34, "forming_H2–O3_Å": 1.79, "bonded": "Cl to 1 Mo; O to 1 Mo and 2 Si"}, "after": {"eV_against_the_top_on_the_structures_mesh": -0.93, "parting_Cl1–H2_Å": 2.38, "forming_H2–O3_Å": 0.99, "bonded": "Cl to 1 Mo; O to 1 Mo and 1 Si"}}, "at_the_top": {"bonds_to_the_slab_Å": {"Cl1–Mo(s)": [2.72], "O3–Si(s)": [1.77, 2.1], "O3–Mo(s)": [2.11]}, "own_bonds_Å": {"Cl1–H2": 1.34}, "bader_charge_e": -1.42, "bader_charges_e": {"Cl1": -0.37, "H2": 0.37, "O3": -1.43}, "work_function_eV": {"clean": 4.45, "with_it": 4.43}, "d_band_centre_of_the_bonded_atoms_when_clean_eV": -0.11, "largest_move_of_a_slab_atom_Å": 0.19, "wavenumbers_cm-1": "11 79 112 142 349 455 552 604 2263", "structure_Å": "Cl1 0.00 0.00 2.60; H2 -1.26 -0.38 2.38; O3 -2.55 -0.65 1.17; Mo(s) 0.31 0.07 -0.10; Si(s) -2.23 0.71 0.07; Si(s) -1.33 -1.94 0.05; Mo(s) -4.06 -1.47 -0.07"}}, "doubts": ["Some of these results are doubtful; see the notes after them."], "notes_on_the_results": {"doubts": ["On a rigid slab the saddle has no imaginary mode, so its lowest one is left out of the rates."]}, "run_times": ["a search for a fragment's poses with the learned potential PET-MAD (86 atoms): 149 s on 16 vCPUs (AMD EPYC).", "a search for a step's saddles with the learned potential PET-MAD (87 atoms): 752 s on 16 vCPUs (Intel Xeon).", "rev-vdW-DF2 search for a saddle and its ends in our DFT code, with the learned potential PET-MAD choosing the steps, 2 runs (87 atoms): 224 to 978 s each on 16 vCPUs (AMD EPYC, Intel Xeon).", "rev-vdW-DF2 relaxation of a slab in our DFT code (84 atoms): 23 s on 16 vCPUs (AMD EPYC).", "rev-vdW-DF2 single point on a slab in our DFT code, with a search for lower electronic states, 3 runs (84 to 87 atoms): 35 to 470 s each on 16 vCPUs (AMD EPYC, Intel Xeon).", "r²SCAN+rVV10 single point on a slab in our DFT code, with a search for lower electronic states, 2 runs (84 to 87 atoms): 129 to 251 s each on 16 vCPUs (AMD EPYC, Intel Xeon).", "optB88-vdW single point on a slab in our DFT code, with a search for lower electronic states, 2 runs (84 to 87 atoms): 63 to 147 s each on 16 vCPUs (Intel Xeon).", "RPBE single point on a slab in our DFT code, with a search for lower electronic states, 2 runs (84 to 87 atoms): 54 to 101 s each on 16 vCPUs (AMD EPYC, Intel Xeon).", "searches for saddles and their ends with a learned potential, and not DFT (87 atoms): 25 s on one shared H100.", "rev-vdW-DF2 force constants of an adsorbate by finite differences in our DFT code (87 atoms): 202 s on 16 vCPUs (AMD EPYC)."]}